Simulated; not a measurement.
{"formula": "ZrO2", "space_group": "P2_1/c", "property": "a dopant's or impurity's charge states, levels and formation energy", "of": {"defect": "Ag on Zr's site"}, "series": ["Guests on Zr's site in ZrO2 (P2_1/c)", "Ag on Zr's site in different crystals"], "results": {"r²SCAN": {"method": {"name": "r²SCAN supercell at one k-point, searched from several starting structures in PBEsol, corrected for its size, and set against HSE06's band edges, with the energies of the states that are stable or nearly so from a larger supercell of 144 atoms", "program": "VASP 6.6.1 for the supercells and the alignment of the band edges, and our DFT code for the host's permittivities, gap in HSE06 and competing phases, with our own scripts for the search, the relaxations and the size correction", "known_error": "As it's run here, against 33 measured levels of 4d and 5d metals on a site (21 in Si or Ge), this method was 0.18 eV off on average, or 14% of the gap (35% at worst), and mostly too high, where guessing mid-gap is 26% off. Any that it didn't find in the gap (5) count as at its edge. That passed our mark. The tests of the method as it's run here weren't blind: the calculation, and our rules for which values count, were refined after results on those cases had been seen, though nothing was fitted to them. Formation energies were checked only for 8 interstitial 3d metals in Si, and were 0.43 eV (16%) from measured ones on average, and mostly too low.", "formation_energies": "They are VASP's, all lowered by 0.04 eV, which is our DFT code's difference from it on single points at a charge of −2, each with its own elements. That is because VASP's PAW files here are lighter."}, "values": {"host_band_gap_in_HSE06_eV": 5.21, "stable_charges": [1, -1, -2, -3], "transition_levels": [{"charges": "+1/-1", "above_valence_band_eV": 1.24, "below_conduction_band_eV": 3.97}, {"charges": "-1/-2", "above_valence_band_eV": 2.26, "below_conduction_band_eV": 2.94}, {"charges": "-2/-3", "above_valence_band_eV": 2.94, "below_conduction_band_eV": 2.26}], "formation_energy_with_fermi_level_at_valence_band_top_eV": {"+1": 2.81, "0": 4.18, "-1": 5.28, "-2": 7.54, "-3": 10.49}, "formation_energy_with_fermi_level_in_mid_gap_eV": 2.34, "growth_for_these_energies": {"favours_the_defect": "most", "chemical_potentials_from_elements_at_0_K_eV": {"Ag": 0.0, "Zr": -9.04}, "in_equilibrium_with": ["elemental Ag", "O₂ gas at 1000 K and 1 bar"]}, "unpaired_electrons": {"+1": 0, "-1": 0, "-2": 1, "-3": 0}, "capture_of_a_carrier": {"charge_before": -1, "captures": "electron", "zero_phonon_line_eV": 2.94, "relaxation_energy_eV": 1.03, "mean_phonon_energy_meV": 70, "huang_rhys_factor": 14.8, "classical_barrier_to_nonradiative_capture_eV": 0.88, "emission_peak_if_radiative_eV": 1.91, "emission_width_at_300_K_eV": 0.68}, "further_charges_may_be_stable": true}, "bader_charges": {"method": "Bader's partition of r²SCAN's density in our DFT code, on VASP's structures and spins, in units of e. They are usually much smaller than formal charges.", "by_the_cell's_charge": {"+1": {"guest": 1.24, "atom_that_it_replaces": 2.69, "nearest_neighbours": [{"element": "O", "count": 4, "mean_charge": -1.03, "in_the_perfect_crystal": -1.34}]}, "−1": {"guest": 1.24, "atom_that_it_replaces": 2.69, "nearest_neighbours": [{"element": "O", "count": 4, "mean_charge": -1.17, "in_the_perfect_crystal": -1.34}]}, "−2": {"guest": 1.04, "atom_that_it_replaces": 2.69, "nearest_neighbours": [{"element": "O", "count": 4, "mean_charge": -1.25, "in_the_perfect_crystal": -1.34}]}, "−3": {"guest": 0.7, "atom_that_it_replaces": 2.69, "nearest_neighbours": [{"element": "O", "count": 7, "mean_charge": -1.3, "in_the_perfect_crystal": -1.35}]}}}, "second_code": {"method": "Our DFT code repeated the stable states in r²SCAN as single points on VASP's structures and spins, with its own PAW files and its own energies of the elements. It then searched each for a lower electronic state, with the spin free and the atoms held. The structures, the band edges, any change in a larger supercell and any hydrogen-like estimate are taken from the first calculation, so those aren't checked.", "levels_above_valence_band": {"(+1/−1)": {"VASP_eV": 1.24, "dft_eV": 1.25, "difference_as_percent_of_the_gap": 0.2}, "(−1/−2)": {"VASP_eV": 2.26, "dft_eV": 2.26, "difference_as_percent_of_the_gap": -0.1}, "(−2/−3)": {"VASP_eV": 2.94, "dft_eV": 2.9, "difference_as_percent_of_the_gap": -0.7}}, "formation_energy_from_the_elements_in_mid_gap": {"VASP_eV": 11.43, "dft_eV": 11.38, "difference_as_percent": -0.4}, "search_by_charge": {"+1": "It found no state more than 0.05 eV lower.", "−1": "It found no state more than 0.05 eV lower.", "−2": "It found no state more than 0.05 eV lower.", "−3": "It found no state more than 0.05 eV lower."}}, "g0w0": {"method": "Our DFT code ran G₀W₀ from r²SCAN, without spin–orbit coupling, on the host's own cell, with a k-mesh of 3×3×3, and on the defect's closed shells, with the supercell's 72 sites and one k-point. A closed shell's quasiparticle gives the level with the atoms held, and our own code corrects that for the cell's size, taking its charge as a point. VASP's energy of the relaxation that follows is added where an electron leaves, and subtracted where one arrives. A level that takes several electrons at once is the mean of its steps. These levels weren't converged in the cell's size or checked against measurements, and a d or f level can depend strongly on the functional from which G₀W₀ starts.", "host's_gap_eV": 5.5, "levels": {"(+1/−1)": {"r²SCAN's_level_as_percent_of_HSE06's_gap": 24, "no_value_in_G₀W₀": "Some of the charge went to a band."}, "(−1/−2)": {"r²SCAN's_level_as_percent_of_HSE06's_gap": 43, "G₀W₀'s_level_above_its_valence_band_eV": 2.1, "as_percent_of_its_gap": 38, "steps": [{"from_charge": -1, "to_charge": -2, "G₀W₀'s_level_with_the_atoms_held_eV": 3.14, "r²SCAN's_relaxation_energy_eV": 1.03, "change_in_a_larger_supercell_eV": -0.01}]}, "(−2/−3)": {"r²SCAN's_level_as_percent_of_HSE06's_gap": 57, "G₀W₀'s_level_above_its_valence_band_eV": 2.87, "as_percent_of_its_gap": 52, "steps": [{"from_charge": -3, "to_charge": -2, "G₀W₀'s_level_with_the_atoms_held_eV": 1.94, "r²SCAN's_relaxation_energy_eV": 0.92, "change_in_a_larger_supercell_eV": 0.01}]}}}}, "HSE06": {"method": {"name": "HSE06 supercell at one k-point, with the atoms relaxed from where r²SCAN left them after a search in PBEsol, and corrected for its size, with r²SCAN's changes of energy in a larger supercell of 144 atoms", "program": "Our DFT code, after the semilocal runs in VASP 6.6.1, with our own scripts for the search, the relaxations and the size correction", "known_error": "As it's run here, against 33 measured levels of 4d and 5d metals on a site (21 in Si or Ge), this method was 0.12 eV off on average, or 10% of the gap (32% at worst), and mostly too high, where guessing mid-gap is 26% off. Any that it didn't find in the gap (6) count as at its edge. That passed our mark. The tests of the method as it's run here weren't blind: the calculation, and our rules for which values count, were refined after results on those cases had been seen, though nothing was fitted to them."}, "values": {"host_band_gap_eV": 5.29, "stable_charges": [1, -1, -2, -3], "transition_levels": [{"charges": "+1/-1", "above_valence_band_eV": 1.38, "below_conduction_band_eV": 3.91}, {"charges": "-1/-2", "above_valence_band_eV": 2.05, "below_conduction_band_eV": 3.24}, {"charges": "-2/-3", "above_valence_band_eV": 2.8, "below_conduction_band_eV": 2.49}], "capture_of_a_carrier": {"charge_before": -3, "captures": "hole", "zero_phonon_line_eV": 2.8, "relaxation_energy_eV": 1.1, "mean_phonon_energy_meV": 57, "huang_rhys_factor": 19.2, "classical_barrier_to_nonradiative_capture_eV": 0.66, "emission_peak_if_radiative_eV": 1.7, "emission_width_at_300_K_eV": 0.66}, "further_charges_may_be_stable": true}}, "DD-RSH-CAM": {"method": {"name": "DD-RSH-CAM supercell at one k-point, with the atoms relaxed from where r²SCAN left them after a search in PBEsol, and corrected for its size, with r²SCAN's changes of energy in a larger supercell of 144 atoms", "program": "Our DFT code, after the semilocal runs in VASP 6.6.1, with our own scripts for the search, the relaxations and the size correction", "known_error": "As it's run here, against 31 measured levels of 4d and 5d metals on a site (21 in Si or Ge), this method was 0.17 eV off on average, or 13% of the gap (32% at worst), and mostly too high, where guessing mid-gap is 25% off. Any that it didn't find in the gap (6) count as at its edge. That passed our mark. It gave no value for 2 more. The tests of the method as it's run here weren't blind: the calculation, and our rules for which values count, were refined after results on those cases had been seen, though nothing was fitted to them."}, "values": {"host_band_gap_eV": 6.33, "stable_charges": [1, -1, -2, -3], "transition_levels": [{"charges": "+1/-1", "above_valence_band_eV": 2.07, "below_conduction_band_eV": 4.25}, {"charges": "-1/-2", "above_valence_band_eV": 2.35, "below_conduction_band_eV": 3.97}, {"charges": "-2/-3", "above_valence_band_eV": 3.27, "below_conduction_band_eV": 3.06}], "capture_of_a_carrier": {"charge_before": -3, "captures": "hole", "zero_phonon_line_eV": 3.27, "relaxation_energy_eV": 1.2, "mean_phonon_energy_meV": 59, "huang_rhys_factor": 20.3, "classical_barrier_to_nonradiative_capture_eV": 0.9, "emission_peak_if_radiative_eV": 2.07, "emission_width_at_300_K_eV": 0.69}, "further_charges_may_be_stable": true}}}, "agreement": "The functionals r²SCAN, HSE06 and DD-RSH-CAM agree that this defect can turn positive (a donor level) or negative (an acceptor level), and that it is stable at a charge of +1, −1, −2 and −3. A level counts here however deep it is, and needn't dope the crystal. Further charges may be stable in each. Of the levels that can be compared, (+1/−1) differs most: r²SCAN, HSE06 and DD-RSH-CAM put it 24%, 26% and 33% of the way up their gaps, and differ by 9% of the gap. These results aren't independent: the hybrids start from r²SCAN's structures and spins, or from each other's, and try no other charge, and r²SCAN takes HSE06's band edges.", "formation_energy_from_the_elements_in_mid_gap": {"about": "The guest comes from its element at 0 K, and any atom that it replaces returns to its own, so no compound limits their chemical potentials. The Fermi level is in the middle of HSE06's gap, and each method has its own lowest charge there. The elements have r²SCAN's structures and magnetic orders in each method, but for weak moments and moves worth under 0.05 eV, and any change that r²SCAN found in a larger supercell is added in each. Unless it's noted otherwise, the r²SCAN and rev-vdW-DF2 values are VASP's, shifted by our DFT code's difference from it on single points in r²SCAN. The HSE06 value comes from the same code and supercells as its levels, with no dispersion forces. The rev-vdW-DF2 value comes from single points in VASP on r²SCAN's structures and spins, at each charge within 0.5 eV of the lowest in r²SCAN. HSE06's and rev-vdW-DF2's formation energies haven't been checked against measurements. HSE06's value rests on elemental Zr, and a hybrid is poorly suited to a metal with partly filled d bands.", "r²SCAN": {"program": "VASP, shifted towards our DFT code", "charge": -2, "energy_eV": 11.38}, "HSE06": {"program": "our DFT code", "charge": -2, "energy_eV": 11.58, "by_charge_with_fermi_level_at_valence_band_top_eV": {"+1": 12.05, "−1": 14.81, "−2": 16.86, "−3": 19.66}}, "rev-vdW-DF2": {"program": "VASP, shifted towards our DFT code", "charge": -2, "energy_eV": 10.82}, "agreement": {"on_the_sign": "they agree", "spread_eV": 0.76, "spread_as_percent_of_the_mean_size": 7}}, "explaining_quantities": {"about": "These are for the first supercell, and the charges that came out stable, except those whose energy is only an estimate. Each functional relaxes from the last one's structure, and stops once it's predicted to gain under 8 meV more (16 in r²SCAN, after its first step), so distances may be a few hundredths of an Å off its own minimum, or still the last one's. One k-point can split bonds that should be equal, by as much as 6% for a soft centre in a narrow gap, and so a splitting of that size doesn't show a real distortion. A guest's move off its site may be false too. Orbitals are Kohn–Sham ones at the supercell's one k-point, which misses the band edges, and count from that functional's own valence-band top with no correction for the cell's charge, so they aren't transition levels. The nearest atoms needn't all be bonded.", "host_band_edges_on_r²SCAN's_structure_with_the_mean_potentials_aligned": {"r²SCAN": {"valence_band_top_eV": 0.0, "conduction_band_bottom_eV": 4.15}, "HSE06": {"valence_band_top_eV": -0.7, "conduction_band_bottom_eV": 4.51}}, "host_static_permittivity_in_r²SCAN_principal_values": [16.5, 21.0, 22.8], "r²SCAN": {"moments_and_shares": "within VASP's atomic spheres", "nearest_atoms_of_the_replaced_atom_Å": {"O": [2.06, 2.07, 2.15, 2.16, 2.17, 2.26, 2.26]}, "by_charge": {"+1": {"nearest_atoms_Å": {"O": [1.98, 1.98, 1.99, 2.05, 2.65, 2.83, 2.91]}, "guest_off_its_site_Å": 0.62, "largest_move_of_a_host_atom_Å": 1.07, "the_cell's_moment_μB": 0, "highest_filled_orbital": {"eV": 0.0, "percent_on_the_guest": 3}, "lowest_empty_orbital": {"eV": 1.56, "percent_on_the_guest": 42}}, "-1": {"no_atom_moved_in_this_functional": true, "nearest_atoms_Å": {"O": [1.97, 1.98, 2.0, 2.04, 2.9, 2.95, 2.96]}, "guest_off_its_site_Å": 0.72, "largest_move_of_a_host_atom_Å": 0.22, "the_cell's_moment_μB": 0, "highest_filled_orbital": {"eV": 0.02, "percent_on_the_guest": 2}, "lowest_empty_orbital": {"eV": 1.64, "percent_on_the_guest": 42}}, "-2": {"no_atom_moved_in_this_functional": true, "nearest_atoms_Å": {"O": [2.07, 2.07, 2.11, 2.23, 2.75, 2.76, 2.84]}, "guest_off_its_site_Å": 0.53, "largest_move_of_a_host_atom_Å": 0.25, "the_cell's_moment_μB": 1, "moment_on_the_guest_μB": 0.47, "highest_filled_orbital": {"eV": 1.08, "percent_on_the_guest": 42}, "lowest_empty_orbital": {"eV": 2.07, "percent_on_the_guest": 52}}, "-3": {"nearest_atoms_Å": {"O": [2.25, 2.25, 2.3, 2.43, 2.5, 2.51, 2.51]}, "guest_off_its_site_Å": 0.1, "largest_move_of_a_host_atom_Å": 0.28, "the_cell's_moment_μB": 0, "highest_filled_orbital": {"eV": 1.87, "percent_on_the_guest": 67}, "lowest_empty_orbital": {"eV": 4.36, "percent_on_the_guest": 0}}}}, "HSE06": {"moments_and_shares": "Hirshfeld's and Voronoi's, in our DFT code", "nearest_atoms_of_the_replaced_atom_Å": {"O": [2.06, 2.06, 2.15, 2.15, 2.17, 2.26, 2.27]}, "by_charge": {"+1": {"nearest_atoms_Å": {"O": [1.95, 1.96, 1.97, 2.02, 2.64, 2.87, 2.94]}, "guest_off_its_site_Å": 0.64, "largest_move_of_a_host_atom_Å": 1.06, "the_cell's_moment_μB": 0, "highest_filled_orbital": {"eV": -0.01, "percent_on_the_guest": 2}, "lowest_empty_orbital": {"eV": 2.81, "percent_on_the_guest": 38}}, "-1": {"nearest_atoms_Å": {"O": [1.94, 1.97, 1.99, 2.01, 2.91, 2.99, 3.0]}, "guest_off_its_site_Å": 0.74, "largest_move_of_a_host_atom_Å": 0.23, "the_cell's_moment_μB": 0, "highest_filled_orbital": {"eV": 0.0, "percent_on_the_guest": 1}, "lowest_empty_orbital": {"eV": 2.9, "percent_on_the_guest": 39}}, "-2": {"nearest_atoms_Å": {"O": [2.07, 2.07, 2.12, 2.22, 2.74, 2.78, 2.82]}, "guest_off_its_site_Å": 0.52, "largest_move_of_a_host_atom_Å": 0.24, "the_cell's_moment_μB": 1, "moment_on_the_guest_μB": 0.51, "highest_filled_orbital": {"eV": 0.86, "percent_on_the_guest": 31}, "lowest_empty_orbital": {"eV": 3.23, "percent_on_the_guest": 50}}, "-3": {"nearest_atoms_Å": {"O": [2.26, 2.27, 2.31, 2.46, 2.5, 2.52, 2.52]}, "guest_off_its_site_Å": 0.11, "largest_move_of_a_host_atom_Å": 0.29, "the_cell's_moment_μB": 0, "highest_filled_orbital": {"eV": 1.64, "percent_on_the_guest": 56}, "lowest_empty_orbital": {"eV": 5.48, "percent_on_the_guest": 0}}}}, "DD-RSH-CAM": {"moments_and_shares": "Hirshfeld's and Voronoi's, in our DFT code", "nearest_atoms_of_the_replaced_atom_Å": {"O": [2.05, 2.07, 2.14, 2.14, 2.16, 2.27, 2.29]}, "by_charge": {"+1": {"nearest_atoms_Å": {"O": [1.94, 1.96, 1.97, 2.01, 2.64, 2.9, 2.94]}, "guest_off_its_site_Å": 0.64, "largest_move_of_a_host_atom_Å": 1.06, "the_cell's_moment_μB": 0, "highest_filled_orbital": {"eV": 0.0, "percent_on_the_guest": 2}, "lowest_empty_orbital": {"eV": 3.86, "percent_on_the_guest": 39}}, "-1": {"nearest_atoms_Å": {"O": [1.93, 1.96, 1.98, 2.0, 2.91, 3.01], "Zr": [3.03]}, "guest_off_its_site_Å": 0.76, "largest_move_of_a_host_atom_Å": 0.25, "the_cell's_moment_μB": 0, "highest_filled_orbital": {"eV": 0.01, "percent_on_the_guest": 0}, "lowest_empty_orbital": {"eV": 3.96, "percent_on_the_guest": 40}}, "-2": {"nearest_atoms_Å": {"O": [2.07, 2.07, 2.12, 2.21, 2.72, 2.8, 2.81]}, "guest_off_its_site_Å": 0.52, "largest_move_of_a_host_atom_Å": 0.24, "the_cell's_moment_μB": 1, "moment_on_the_guest_μB": 0.55, "highest_filled_orbital": {"eV": 0.56, "percent_on_the_guest": 24}, "lowest_empty_orbital": {"eV": 4.48, "percent_on_the_guest": 53}}, "-3": {"nearest_atoms_Å": {"O": [2.27, 2.28, 2.32, 2.49, 2.5, 2.51, 2.52]}, "guest_off_its_site_Å": 0.12, "largest_move_of_a_host_atom_Å": 0.29, "the_cell's_moment_μB": 0, "highest_filled_orbital": {"eV": 1.38, "percent_on_the_guest": 50}, "lowest_empty_orbital": {"eV": 6.52, "percent_on_the_guest": 0}}}}}, "structure": {"host": {"relaxed_in": "r²SCAN", "relaxed_by": "our DFT code", "cell": {"a": 5.153, "b": 5.225, "c": 5.33, "beta": 99.41}, "sites": [["Zr", "4e", 0.2239, 0.0421, 0.2903], ["O", "4e", 0.0504, 0.7427, 0.5221], ["O", "4e", 0.4311, 0.167, 0.6554]], "starting_structure": "a measured one from the Crystallography Open Database"}, "defect_in_r²SCAN": {"supercell_vectors_Å": [[6.014, -5.225, -5.27], [6.014, 5.225, -5.27], [3.43, 0.0, 10.51]], "the_16_nearest_atoms_from_the_guest_by_charge_Å": {"+1": [["O", 0.76, 1.59, 0.9], ["O", -0.94, -1.48, -0.93], ["O", 1.51, -0.99, 0.83], ["O", -1.28, 1.15, -1.1], ["O", 0.77, 1.13, 2.27], ["O", -1.48, -1.56, 1.84], ["O", -1.98, 1.27, 1.7], ["O", 1.29, 0.73, -2.72], ["O", 1.89, -1.89, -1.8], ["Zr", 0.1, 2.36, -2.23], ["Zr", -2.07, -0.38, -2.54], ["Zr", -2.5, -2.52, 0.19], ["Zr", 2.3, -0.38, 2.75], ["Zr", -2.47, 2.66, 0.2], ["Zr", 0.17, -3.01, -2.11], ["Zr", 2.63, -2.57, 0.12]], "-1": [["O", 0.86, 1.77, 0.02], ["O", 1.53, -0.93, 0.85], ["O", -1.0, -1.54, -0.79], ["O", -1.41, 1.07, -1.02], ["O", 0.43, 0.67, 2.79], ["O", -1.5, -1.65, 1.92], ["O", -2.03, 1.27, 1.75], ["Zr", 0.18, 2.29, -2.0], ["O", 1.33, 0.69, -2.66], ["O", 1.87, -1.93, -1.71], ["Zr", -2.12, -0.42, -2.43], ["Zr", 2.11, -0.34, 2.85], ["Zr", -2.54, -2.57, 0.28], ["Zr", -2.5, 2.63, 0.28], ["Zr", 0.15, -3.04, -1.99], ["Zr", 2.64, -2.58, 0.2]], "-2": [["O", 1.66, -0.98, 0.75], ["O", 0.93, 1.84, -0.19], ["O", -0.98, -1.54, -1.05], ["O", -1.44, 1.17, -1.23], ["O", 0.52, 0.71, 2.61], ["O", -1.43, -1.61, 1.73], ["O", -1.97, 1.3, 1.58], ["Zr", 0.24, 2.27, -2.14], ["O", 1.39, 0.71, -2.85], ["Zr", -2.04, -0.37, -2.59], ["O", 1.94, -1.91, -1.89], ["Zr", 2.2, -0.34, 2.67], ["Zr", -2.46, -2.53, 0.07], ["Zr", -2.42, 2.64, 0.09], ["Zr", 0.2, -2.99, -2.16], ["O", 0.93, -3.58, -0.22]], "-3": [["O", 1.97, -1.03, 0.37], ["O", 1.18, 1.8, -0.67], ["O", -0.75, -1.54, -1.53], ["O", -1.22, -1.63, 1.34], ["O", 0.78, 0.73, 2.26], ["O", -1.28, 1.25, -1.75], ["O", -1.77, 1.32, 1.2], ["Zr", 2.45, -0.35, 2.23], ["Zr", -2.21, -2.5, -0.38], ["Zr", 0.46, 2.23, -2.54], ["Zr", -2.16, 2.63, -0.35], ["Zr", -2.62, -0.34, 2.24], ["Zr", -1.78, -0.35, -3.0], ["Zr", -0.43, 2.22, 2.68], ["O", -3.42, -0.98, 0.31], ["O", 2.2, -1.92, -2.32]]}}}, "notes": {"on all the methods": ["Charges from +1 to −3 were calculated, in a supercell of 72 atoms whose images lie 9.6 Å apart. There, at one mean-value k-point, away from Γ, VASP relaxed 126 defect structures with PBEsol, and then, with r²SCAN, the best at each charge that the defect held. A relaxation stops, often at its first step in the second functional, once it is predicted to gain under 4 meV more in the first or 8 meV in the second (16 after its first step), and that gain is counted. One that runs out of steps may have up to 50 meV left. The size correction (after Kumagai and Oba) uses a static permittivity of 17 to 23 by axis. Of the structures in PBEsol, 44 began from random distortions, at charges of +1, 0, −1, −2 and −3, and three of these came to no usable end. Where PBEsol left other forms near the best there, the lowest few were relaxed in r²SCAN too. Next, nine in PBEsol began from the best structure of a nearby charge. Last, at +1, 16 in PBEsol began with two of the host's O atoms joined, which led to a lower state at a charge of +1. That stage, with its finds carried to nearby charges, lowered the first supercell's own state by 0.48 eV at +1. Since the first supercell's size can decide between close structures, one more of them, at a charge of −3, was relaxed in r²SCAN in a larger one too. No clearly lower state came of that.", "The search didn't go past a charge of +1, at which two O are bonded to each other. Such a state can often take a further hole, so a higher charge may be stable.", "Only the nearest neighbours are listed, so longer bonds may be left out.", "Every value leaves out spin–orbit coupling, which in r²SCAN hardly changes the host's gap.", "The host was relaxed with its symmetry kept. On a coarser k-mesh that both codes took, VASP's gap with the supercell's PAW files differs from our DFT code's in HSE06 by +0.003 eV (+0.1%), and in DD-RSH-CAM by +0.014 eV (+0.2%).", "DD-RSH-CAM's share of exact exchange comes from the electronic permittivity in r²SCAN, and wasn't made self-consistent. Fitted to the screening in the random-phase approximation on r²SCAN's bands, its inverse range is 1.47 Å⁻¹.", "The search can still miss a lower structure. In 91 settled defects of a random sample, twelve further random starting structures at each charge that they held lowered the least energy at some Fermi level by over 0.1 eV in 11, in r²SCAN's first supercell. The median of those falls was 0.4 eV (17% of the gap), and the largest 1.9 eV. Counting unstable charges too, 27 of 424 states fell by over 0.1 eV. This record's values include no such further random structures.", "At a charge of +1, the search's last stage replaced its earlier state, for a gain of under 0.5 eV. That earlier state could still be the lower in a larger supercell or a hybrid.", "To scale any error here, 0.1 eV is 1.9% of this crystal's gap in HSE06. The tests and other runs of ours that the methods' notes cite mostly used earlier builds of the programs."], "on r²SCAN": ["Aligned by the mean electrostatic potential, HSE06's valence-band top lies 0.70 eV below r²SCAN's, and its conduction-band bottom 0.36 eV above r²SCAN's, whose gap is 4.15 eV with the supercell's settings. Unless it is said below, a deep level stays put while those edges move, so its depth changes by that edge's shift.", "With r²SCAN, VASP also relaxed the states that are stable or nearly so in a larger supercell, of 144 atoms whose images lie 12.5 Å apart, and corrected them likewise. That changed their energies by +0.13 eV at +1, +0.05 eV at 0, +0.04 eV at −1, +0.03 eV at −2 and +0.04 eV at −3. The results include those changes, while the structures and the relaxation that follows a capture are the first cell's. Any other charge takes the change of the nearest one that was repeated. Counting from the valence-band top, the first cell alone gave (+1/−1) at 1.28 eV; (−1/−2) at 2.27 eV; (−2/−3) at 2.93 eV.", "The level (+1/−1) takes more than one electron at once (negative U), and there the charge 0 lies 0.14 eV higher.", "At a charge of −3, it has 7 O at 2.25 to 2.51 Å, where Zr had 7 O at 2.05 to 2.27 Å. At a charge of −2, with one unpaired electron and 48% of the atoms' spin on one Ag, it has 4 O at 2.07 to 2.23 Å, where Zr had 7 O at 2.05 to 2.27 Å (of which 3 O are now 2.75 to 2.84 Å away), and lies 0.5 Å off the site. At a charge of −1, it has 4 O at 1.97 to 2.04 Å, where Zr had 7 O at 2.05 to 2.27 Å (of which 3 O are now 2.90 to 2.96 Å away), and lies 0.7 Å off the site. At a charge of +1, it has 4 O at 1.98 to 2.05 Å, where Zr had 7 O at 2.05 to 2.27 Å (of which 3 O are now 2.65 to 2.91 Å away), and lies 0.6 Å off the site, and one O atom has moved 1.1 Å off its site, and two O have formed a bond of 1.45 Å.", "At a charge of −1 the defect can capture an electron from the conduction-band bottom, which frees 2.94 eV. The atoms then move, by 2.5 amu^½ Å in mass-weighted distance, and give 1.03 eV to phonons, so the emission peaks at 1.91 eV. Of that relaxation, 0.32 eV is the correction for the cell's size, mostly for the ions' polarisation beyond it. The motion and its forces are only those within the cell. By the forces that set off that motion, the phonons' mean energy is 70 meV, and so the Huang–Rhys factor is 15. That makes the band 0.63 eV wide at half its height in the cold, and 0.68 eV at 300 K. The two states' parabolas cross 0.88 eV up, which is the classical barrier to capture without light. Any error in HSE06's gap passes into these energies. Stiff modes rule the phonons' mean energy, so the Huang–Rhys factor is a lower bound. This isn't the light of a transition within Ag's own d or f shells, which wasn't calculated. In our tests of an earlier version of this method in GaN, emission peaks were 0.15 to 0.9 eV too low, or 4 to 26% of its gap.", "Where Ag has a partly filled d or f shell, its levels are less sure, since r²SCAN misplaces such a shell.", "O₂ is taken as no richer than at 1000 K and 1 bar, and all else is at 0 K. With the Fermi level less than 1.71 eV below the conduction-band bottom its energy is below zero, so it would form until it had pushed the Fermi level back.", "HSE06 often makes so wide a gap too narrow, by a few tenths of an eV or, in the widest, by over 2 eV, so levels may lie further from one edge or both than is given, and one just inside the true gap may be missed. The edges' error also passes into the formation energies of charged states, and of those with a shallow or localised carrier.", "The chemical potentials rest on energies at 0 K in r²SCAN, by our DFT code, of the elements, the host and any competing phases, each relaxed within its symmetry and searched for lower magnetic states in small cells. Those phases were picked from lists of known and predicted crystals by earlier calculations and learned potentials' estimates, so one may have been missed. Unmeasured cells that seem to be only the host with a little of the guest weren't counted."], "on HSE06": ["Our DFT code then relaxed the perfect cell and six of the defect's structures in HSE06, on the same lattice. The perfect cell's atoms moved by up to 0.01 Å, which gained 0.04 eV, and the defect's structures were given the same moves beforehand. The valence-band top and the gap of 5.29 eV are HSE06's by our DFT code for the crystal's own cell, whose atoms were relaxed likewise, but on a k-mesh and with its symmetry kept. That widened the gap by 0.08 eV.", "At each structure's end our DFT code searched for a lower electronic state, with the net spin free. The atoms were held in that search, so it can miss a state that is lower only once they have moved. For the states that count it found none more than 0.03 eV lower.", "With r²SCAN, VASP also relaxed the states that are stable or nearly so in a larger supercell, of 144 atoms whose images lie 12.5 Å apart, and corrected them likewise. That changed their energies by +0.13 eV at +1, +0.05 eV at 0, +0.04 eV at −1, +0.03 eV at −2 and +0.04 eV at −3. HSE06 wasn't run in that cell, and its energies at those charges are given the same changes. Any other charge takes the change of the nearest one that was repeated.", "As the Fermi level rises through the gap, the defect's charge goes from +1 to −1, then −2, then −3. (+1/−1) lies 1.38 eV above the valence-band top and 3.91 eV below the conduction-band bottom. It takes more than one electron at once (negative U), and there the charge 0 lies 0.58 eV higher. (−1/−2) lies 2.05 eV above the valence-band top and 3.24 eV below the conduction-band bottom. (−2/−3) lies 2.80 eV above the valence-band top and 2.49 eV below the conduction-band bottom.", "Counting from the valence-band top, the study from r²SCAN's energies, in HSE06's gap of 5.21 eV on r²SCAN's structure, has (+1/−1) at 1.24 eV; (−1/−2) at 2.26 eV; (−2/−3) at 2.94 eV.", "At a charge of −3, it has 7 O at 2.26 to 2.52 Å, where Zr had 7 O at 2.05 to 2.27 Å. At a charge of −2, with one unpaired electron and 51% of the atoms' spin on one Ag, it has 4 O at 2.07 to 2.22 Å, where Zr had 7 O at 2.05 to 2.27 Å (of which 3 O are now 2.74 to 2.82 Å away), and lies 0.5 Å off the site. At a charge of −1, it has 4 O at 1.94 to 2.01 Å, where Zr had 7 O at 2.05 to 2.27 Å (of which 3 O are now 2.91 to 3.00 Å away), and lies 0.7 Å off the site. At a charge of +1, it has 4 O at 1.95 to 2.02 Å, where Zr had 7 O at 2.05 to 2.27 Å (of which 3 O are now 2.64 to 2.94 Å away), and lies 0.6 Å off the site, and one O atom has moved 1.1 Å off its site, and two O have formed a bond of 1.43 Å.", "The defect's own relaxation in HSE06 gained 0.06 eV at +1, 0.05 eV at 0, 0.03 eV at −1, 0.01 eV at −2 and 0.02 eV at −3.", "At a charge of −3 the defect can capture a hole from the valence-band top, which frees 2.80 eV. The atoms then move, by 5.0 amu^½ Å in mass-weighted distance, and give 1.10 eV to phonons, so the emission peaks at 1.70 eV. Of that relaxation, 0.33 eV is the correction for the cell's size, mostly for the ions' polarisation beyond it. The motion and its forces are only those within the cell. By the forces that set off that motion, the phonons' mean energy is 57 meV, and so the Huang–Rhys factor is 19. That makes the band 0.59 eV wide at half its height in the cold, and 0.66 eV at 300 K. The two states' parabolas cross 0.66 eV up, which is the classical barrier to capture without light. Any error in HSE06's gap passes into these energies. Stiff modes rule the phonons' mean energy, so the Huang–Rhys factor is a lower bound. This isn't the light of a transition within Ag's own d or f shells, which wasn't calculated. This hybrid's light, as it's calculated here, wasn't checked against measurement.", "Where Ag has a partly filled d or f shell, its levels are less sure, since its starting structures and spins come from semilocal functionals, and a hybrid too can misplace such a shell.", "HSE06 often makes so wide a gap too narrow, by a few tenths of an eV or, in the widest, by over 2 eV, so levels may lie further from one edge or both than is given, and one just inside the true gap may be missed."], "on DD-RSH-CAM": ["Our DFT code then relaxed the perfect cell and six of the defect's structures in DD-RSH-CAM, on the same lattice. The perfect cell's atoms moved by up to 0.06 Å, which gained 0.17 eV, and the defect's structures were given the same moves beforehand. The valence-band top and the gap of 6.33 eV are DD-RSH-CAM's by our DFT code for the crystal's own cell, whose atoms were relaxed likewise, but on a k-mesh and with its symmetry kept. That widened the gap by 0.17 eV. DD-RSH-CAM's share of exact exchange falls from 100% at short range to 21% at long range, which is the inverse of the crystal's electronic permittivity, and is half way between at 0.3 Å. Where a band edge is made of d levels whose shell isn't full, DD-RSH-CAM's gap can be far too wide: by 1 to 3 eV in the monoxides from MnO to NiO (Liu et al., 2020, J. Phys.: Condens. Matter 32, 015502). In our tests it is 0.7 eV too wide in TiO₂, whose shell is empty, and in LiCoO₂, whose cobalt has no moment, it is 6.5 eV where HSE06 gives 4.2.", "At each structure's end our DFT code searched for a lower electronic state, with the net spin free. The atoms were held in that search, so it can miss a state that is lower only once they have moved. For the states that count it found none more than 0.03 eV lower.", "With r²SCAN, VASP also relaxed the states that are stable or nearly so in a larger supercell, of 144 atoms whose images lie 12.5 Å apart, and corrected them likewise. That changed their energies by +0.13 eV at +1, +0.05 eV at 0, +0.04 eV at −1, +0.03 eV at −2 and +0.04 eV at −3. DD-RSH-CAM wasn't run in that cell, and its energies at those charges are given the same changes. Any other charge takes the change of the nearest one that was repeated.", "As the Fermi level rises through the gap, the defect's charge goes from +1 to −1, then −2, then −3. (+1/−1) lies 2.07 eV above the valence-band top and 4.25 eV below the conduction-band bottom. It takes more than one electron at once (negative U), and there the charge 0 lies 0.58 eV higher. (−1/−2) lies 2.35 eV above the valence-band top and 3.97 eV below the conduction-band bottom. (−2/−3) lies 3.27 eV above the valence-band top and 3.06 eV below the conduction-band bottom.", "Counting from the valence-band top, the study from r²SCAN's energies, in HSE06's gap of 5.2 eV, has (+1/−1) at 1.24 eV; (−1/−2) at 2.26 eV; (−2/−3) at 2.94 eV. That puts (+1/−1) 3.97 eV, (−1/−2) 2.94 eV and (−2/−3) 2.26 eV below HSE06's conduction-band bottom.", "At a charge of −3, it has 7 O at 2.27 to 2.52 Å, where Zr had 7 O at 2.05 to 2.30 Å. At a charge of −2, with one unpaired electron and 54% of the atoms' spin on one Ag, it has 4 O at 2.07 to 2.21 Å, where Zr had 7 O at 2.05 to 2.30 Å (of which 3 O are now 2.72 to 2.81 Å away), and lies 0.5 Å off the site. At a charge of −1, it has 4 O at 1.93 to 2.00 Å, where Zr had 7 O at 2.05 to 2.30 Å (of which 3 O are now 2.91 to 3.03 Å away), and lies 0.8 Å off the site. At a charge of +1, it has 4 O at 1.94 to 2.01 Å, where Zr had 7 O at 2.05 to 2.30 Å (of which 3 O are now 2.64 to 2.94 Å away), and lies 0.6 Å off the site, and one O atom has moved 1.1 Å off its site, and two O have formed a bond of 1.41 Å.", "The defect's own relaxation in DD-RSH-CAM gained 0.11 eV at +1, 0.32 eV at 0, 0.07 eV at −1, 0.04 eV at −2 and 0.05 eV at −3.", "At a charge of −3 the defect can capture a hole from the valence-band top, which frees 3.27 eV. The atoms then move, by 5.0 amu^½ Å in mass-weighted distance, and give 1.20 eV to phonons, so the emission peaks at 2.07 eV. Of that relaxation, 0.32 eV is the correction for the cell's size, mostly for the ions' polarisation beyond it. The motion and its forces are only those within the cell. By the forces that set off that motion, the phonons' mean energy is 59 meV, and so the Huang–Rhys factor is 20. That makes the band 0.63 eV wide at half its height in the cold, and 0.69 eV at 300 K. The two states' parabolas cross 0.90 eV up, which is the classical barrier to capture without light. Any error in DD-RSH-CAM's gap passes into these energies. Stiff modes rule the phonons' mean energy, so the Huang–Rhys factor is a lower bound. This isn't the light of a transition within Ag's own d or f shells, which wasn't calculated. This hybrid's light, as it's calculated here, wasn't checked against measurement.", "Where Ag has a partly filled d or f shell, its levels are less sure, since its starting structures and spins come from semilocal functionals, and a hybrid too can misplace such a shell."]}, "run_times": ["HSE06 single point, with a search for lower states, in our DFT code (72 atoms): 295 s on 8 vCPUs (AMD EPYC).", "HSE06 relaxation, with a search for lower states, in our DFT code, 2 runs (72 atoms): 188 to 723 s each on 8 vCPUs (AMD EPYC, Intel Xeon).", "HSE06 band edges of the host in our DFT code (12 atoms): 12 s on 16 vCPUs (AMD EPYC).", "HSE06 relaxation of the host's own cell in our DFT code (12 atoms): 41 s on 8 vCPUs (AMD EPYC).", "HSE06 band edges of the host in our DFT code (12 atoms): 31 s on 8 vCPUs (Intel Xeon).", "HSE06 relaxation, with a search for lower states, in our DFT code, 5 runs (72 atoms): 16 to 25 s each on one H200.", "DD-RSH-CAM single point, with a search for lower states, in our DFT code (72 atoms): 439 s on 8 vCPUs (AMD EPYC).", "DD-RSH-CAM relaxation, with a search for lower states, in our DFT code, 2 runs (72 atoms): 479 to 1,180 s each on 8 vCPUs (AMD EPYC).", "DD-RSH-CAM band edges of the host in our DFT code (12 atoms): 20 s on 16 vCPUs (AMD EPYC).", "DD-RSH-CAM relaxation of the host's own cell in our DFT code (12 atoms): 230 s on 8 vCPUs (Intel Xeon).", "DD-RSH-CAM band edges of the host in our DFT code (12 atoms): 51 s on 8 vCPUs (AMD EPYC).", "DD-RSH-CAM relaxation, with a search for lower states, in our DFT code, 5 runs (72 atoms): 29 to 56 s each on one H200.", "HSE06 single point, with a search for lower states, in our DFT code (72 atoms): 16 s on one H200.", "DD-RSH-CAM single point, with a search for lower states, in our DFT code (72 atoms): 33 s on one H200.", "HSE06 single point of a reference in our DFT code, 2 runs (1 to 2 atoms): 16 to 41 s each on 8 vCPUs (AMD EPYC).", "r²SCAN single point, with a search for lower states, in our DFT code, 5 runs (72 atoms): 36 to 54 s each on 8 vCPUs (AMD EPYC).", "r²SCAN single point of a reference in our DFT code, 2 runs (1 to 2 atoms): 4 to 8 s each on 8 vCPUs (AMD EPYC).", "G₀W₀ of the host in our DFT code (12 atoms): 22 s on 16 vCPUs (AMD EPYC).", "G₀W₀ of a doped supercell in our DFT code, 3 runs (72 atoms): 51 to 58 s each on 16 vCPUs (AMD EPYC)."]}